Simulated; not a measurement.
{"formula": "MgTiIn2", "space_group": "P4/mmm", "property": "Bader charges", "method": {"name": "r²SCAN, with Bader's analysis of the density", "program": "our DFT code", "known_error": "In our tests on over 100 crystals, our DFT code's and VASP's mean charges of an element differed by 0.01 e in the median, and by about 0.3 e at most, in perchlorates, where our DFT code's match a calculation with all the electrons."}, "notes": ["A Bader charge is not an oxidation state: in a salt it's usually smaller, and in an alloy it also counts how the atoms share the space.", "Our own script averages the atoms' charges, and gives any maximum of the density on a bond between two like atoms of a non-metal or metalloid to those atoms.", "Electrons between the atoms, as in an electride, count as an atom's unless the density has a maximum there.", "The remaining notes are on the crystal's structure and ground state.", "r²SCAN can give a metal moments that are too large, or that the real one lacks, and can choose the wrong order."], "caution": "The crystal's structure or ground state is in some doubt; see the notes after the results.", "values": {"mean_charges_e": {"Mg": 1.48, "Ti": 0.85, "In": -1.16}, "mean_basin_volumes_Å3": {"Mg": 7.5, "Ti": 14.6, "In": 30.5}}, "structure": {"cell": {"a": 3.058, "c": 8.869}, "sites": [["Mg", "1a", 0, 0, 0], ["Ti", "1b", 0, 0, 0.5], ["In", "2h", 0.5, 0.5, 0.2604]], "relaxed_in": "r²SCAN", "starting_structure": "a calculated one from the Alexandria database"}, "ground_state": {"method": "r²SCAN", "program": "our DFT code", "energy_above_hull_meV_per_atom": 67, "magnetic_order": "antiferromagnetic"}, "notes_on_the_results": {"notes": ["The remaining notes are on the crystal's structure and ground state.", "The crystal lies 67 meV per atom above another structure of this formula, one from Alexandria in space group P4/mmm too but with its atoms arranged differently."]}, "run_times": {"this_property": ["Our DFT code, r²SCAN single point with Bader charges (8 atoms, 528 k-points, spin-polarised): 41 s on 16 vCPUs (Intel Xeon)."]}}